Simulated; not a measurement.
{"formula": "Ba2PdPt2", "space_group": "Immm", "property": "orbital make-up of the electronic states", "method": {"name": "r²SCAN, with Löwdin's projections of the states", "program": "our DFT code", "known_error": "In our tests on 61 crystals, our DFT code and VASP agreed within 0.05 eV on a centre and 1 point on a share nine times in ten, but another choice of orbitals often changes a share by 10 to 60% of itself, and typically moves a centre by 0.1 eV, or by 0.3 for an early metal's d and 0.7 for a metal's p."}, "notes": ["Our DFT code projects the states on free atoms' orbitals, made orthogonal by Löwdin's method, and our own script averages over energy, so counts and shares are approximate.", "A shell's centre is the mean energy of the middle 80% of its filled states, over all its element's atoms, and its marks are the means around their 10% and 90% points. Its count includes its share of the bonds, so a formally empty shell has one too.", "Energies are from the Fermi level, and states are counted down to −12 eV, or −17 for Ba 5p. A shell may have gaps between its marks, so its centre is a mean and needn't be a level. Weight in a distant band can pull a mark far out, and the centre too.", "Densities of states are of both spins, and are converged to about 5%, except beside narrow peaks and in dips. Those at the Fermi level are averaged over about 0.1 eV, so beside a steep edge they take in its tail.", "The rest of the states lies in shells that aren't named, such as most elements' outer s, or in no orbital, as between the atoms. Most metals' empty p shells aren't projected on, so their neighbours' counts and shares take in part of that weight.", "The empty d shell of Ba is projected on for the shares, and not for the counts.", "The d shell of Ba is wide enough to take in part of the neighbours' states, so its weight at the Fermi level can be too high.", "These states are calculated without spin–orbit coupling, which would split Ba 5p and Pt 5d."], "values": {"filled_shells": {"Ba 5p": {"electrons_per_atom": 6.0, "centre_eV": -13.67, "lower_mark_eV": -14.2, "upper_mark_eV": -12.9}, "Pd 4d": {"electrons_per_atom": 9.5, "centre_eV": -2.47, "lower_mark_eV": -4.0, "upper_mark_eV": -1.2}, "Pt 5d": {"electrons_per_atom": 9.3, "centre_eV": -2.73, "lower_mark_eV": -4.1, "upper_mark_eV": -1.2}}, "states_at_the_fermi_level_per_eV_per_atom": 0.28, "mean_states_per_eV_per_atom_in_ranges_from_the_fermi_level": {"−1.5 to 0 eV": 0.76, "−0.3 to 0 eV": 0.49, "0 to 0.3 eV": 0.21, "0 to 1.5 eV": 0.52}, "shares_at_the_fermi_level_percent": {"Pt 5d": 34, "Pd 4d": 26, "Ba 5d": 22, "the rest": 18}, "states_at_the_fermi_level_per_eV_per_atom_of_its_element": {"Ba 5d": 0.15, "Pd 4d": 0.37, "Pt 5d": 0.24}}, "structure": {"cell": {"a": 4.767, "b": 5.554, "c": 9.525}, "sites": [["Ba", "4i", 0, 0, 0.3067], ["Pd", "2b", 0, 0.5, 0.5], ["Pt", "4g", 0, 0.2535, 0]], "relaxed_in": "r²SCAN", "starting_structure": "a calculated one from the Alexandria database"}, "ground_state": {"method": "r²SCAN", "program": "our DFT code", "energy_above_hull_meV_per_atom": 38, "magnetic_order": "none"}, "notes_on_the_results": {"notes": ["Within 1.5 eV of the Fermi level the density of states, per eV and atom and averaged over about 0.1 eV, is highest (1.74) at −1.30 eV. Within 1.5 eV of the Fermi level it is lowest (0.20) at +0.10 eV."]}, "run_times": {"this_property": ["Our DFT code, r²SCAN single point with density of states, 2 runs (5 atoms, 8×8×8 k-mesh, 16×16×16 k-mesh for the density of states): 22 to 23 s each on 16 vCPUs (AMD EPYC).", "Of these, the runs added for the analysis of the shells (methods run: r²SCAN) used 5.9 vCPU-minutes.", "Of these, the runs added for the analysis of the Fermi level (methods run: r²SCAN) used 6.1 vCPU-minutes.", "A calculation may also rest on runs that weren't added for it."]}}